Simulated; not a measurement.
{"formula": "CaTcO3", "space_group": "Pnma", "property": "orbital make-up of the electronic states", "method": {"name": "r²SCAN, with Löwdin's projections of the states", "program": "our DFT code", "known_error": "In our tests on 61 crystals, our DFT code and VASP agreed within 0.05 eV on a centre and 1 point on a share nine times in ten, but another choice of orbitals often changes a share by 10 to 60% of itself, and typically moves a centre by 0.1 eV, or by 0.3 for an early metal's d and 0.7 for a metal's p."}, "notes": ["Our DFT code projects the states on free atoms' orbitals, made orthogonal by Löwdin's method, and our own script averages over energy, so counts and shares are approximate.", "A shell's centre is the mean energy of the middle 80% of its filled states, over all its element's atoms, and its marks are the means around their 10% and 90% points. Its count includes its share of the bonds, so a formally empty shell has one too.", "What a shell has below the lowest energy that is counted, as in the 2s bands of N, O and F, is left out, so its count can be short.", "Energies are from the valence-band top, and states are counted down to −12 eV. A shell may have gaps between its marks, so its centre is a mean and needn't be a level. Weight in a distant band can pull a mark far out, and the centre too.", "The shares of the highest filled and the lowest empty state are means over any states that are degenerate with them. Those within 0.3 eV can differ, since a flatter band nearby can outweigh that state.", "The rest of the states lies in shells that aren't named, such as most elements' outer s, or in no orbital, as between the atoms. Most metals' empty p shells aren't projected on, so their neighbours' counts and shares take in part of that weight.", "The empty d shell of Ca is projected on for the shares, and not for the counts.", "The d shell of Ca is wide enough to take in part of the neighbours' states, so its weight in the filled states can be too high.", "The remaining notes are on the crystal's structure and ground state.", "r²SCAN can choose the wrong magnetic order, or give one to a crystal that really has none."], "caution": "The crystal's structure or ground state is in some doubt; see the notes after the results.", "structure": {"cell": {"a": 5.559, "b": 7.723, "c": 5.397}, "sites": [["Ca", "4c", 0.0539, 0.25, 0.4869], ["Tc", "4a", 0, 0, 0], ["O", "4c", 0.4728, 0.25, 0.5925], ["O", "8d", 0.2041, 0.5476, 0.7007]], "relaxed_in": "r²SCAN", "starting_structure": "a measured one from the Crystallography Open Database"}, "values": {"filled_shells": {"Tc 4d": {"electrons_per_atom": 4.8, "centre_eV": -3.64, "lower_mark_eV": -6.7, "upper_mark_eV": -0.3}, "O 2p": {"electrons_per_atom": 5.1, "centre_eV": -4.07, "lower_mark_eV": -6.4, "upper_mark_eV": -1.9}}, "shares_within_0.3_eV_of_the_valence_band_top_percent": {"Tc 4d": 56, "O 2p": 41, "Ca 3d": 2, "the rest": 2}, "shares_within_0.3_eV_of_the_conduction_band_bottom_percent": {"Tc 4d": 81, "O 2p": 12, "Ca 3d": 2, "the rest": 6}, "shares_of_the_highest_filled_state_percent": {"Tc 4d": 54, "O 2p": 43, "Ca 3d": 1, "the rest": 2}, "shares_of_the_lowest_empty_state_percent": {"Tc 4d": 84, "O 2p": 8, "Ca 3d": 1, "the rest": 7}}, "ground_state": {"method": "r²SCAN", "program": "our DFT code", "energy_above_hull_meV_per_atom": 0, "magnetic_order": "antiferromagnetic"}, "notes_on_the_results": {"notes": ["The remaining notes are on the crystal's structure and ground state.", "Without a U, the gap in r²SCAN of a compound with moments on an open d shell can be several times too narrow."]}, "run_times": {"this_property": ["Our DFT code, r²SCAN single point with density of states, 2 runs (20 atoms, 100 k-points, 770-point k-mesh for the density of states, spin-polarised): 68 to 90 s each on 16 vCPUs (AMD EPYC).", "Of these, the runs added for the analysis of the shells (methods run: r²SCAN) used 24 vCPU-minutes.", "Of these, the runs added for the analysis of the band edges (methods run: r²SCAN) used 18 vCPU-minutes.", "A calculation may also rest on runs that weren't added for it."]}}